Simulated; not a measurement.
{"series": "Short-range repulsion between I and another atom", "what_changes": "the other atom's element", "about": "These values are gathered from the members' own records, and the series may have further members that aren't given here. A pair of members is compared in the methods that have both. The methods disagree on it if two put it in opposite orders, each by more than any stated margin, and it's otherwise too close to tell if one is within that margin. Signs are counted likewise. A percentage is null where the mean size is within the margin. Agreement between methods doesn't show that they're right.", "quantities": [{"quantity": "the closest approach at 10 eV, in Å", "methods_and_checks": [{"for": ["H", "He", "Li", "Be", "B", "C", "N", "O", "F", "Ne", "Na", "Mg", "Al", "Si", "P", "S", "Cl", "Ar", "K", "Ca", "Sc", "Ti", "V", "Cr", "Mn", "Fe", "Co", "Ni", "Cu", "Zn", "Ga", "Ge", "As", "Se", "Br", "Kr", "Rb", "Sr", "Y", "Zr", "Nb", "Mo", "Ru", "Rh", "Pd", "Ag", "Cd", "In", "Sn", "Sb", "Te", "Xe", "Cs", "Ba", "Lu", "Hf", "Ta", "W", "Re", "Os", "Ir", "Pt", "Au", "Hg", "Tl", "Bi"], "about": "All-electron calculations in PySCF, spin-unrestricted, with scalar relativity (spin-free X2C), Gaussian nuclei, density fitting and no spin–orbit coupling. The basis is Dyall's uncontracted all-electron triple-zeta one, to which we added even-tempered diffuse functions, and d and f functions in its gaps. It has no counterpoise correction. Of the functionals, r²SCAN is the main one, and only ωB97M-V has a term for dispersion. At each distance r²SCAN searched the spins and the numbers of filled σ, π, δ and φ orbitals, in the like double-zeta basis, with real orbitals and the symmetry C2v. It moved one electron at a time, tried the neighbouring distances' configurations and orbitals, and tried opposite spins on the two atoms. The other methods ranked up to twelve of its configurations within 2 eV of its lowest, in that basis. Its own lowest few and each of theirs were then run in the triple-zeta basis, where each method gives its lowest. They all start from r²SCAN's orbitals, so they can miss a state that it puts higher or lacks, as where Hartree–Fock would part the two spins further, or slide into another of the same symmetry. No solution's stability was tested, so one may be a saddle point, and too high. For each free atom, up to eight within 2 eV were run in every method. A d-block atom was also run from every high-spin filling of its s and d orbitals, and of their hybrids. Under about 100 eV, Hartree–Fock then made a like search of its own for the pair, and gives the lower of its two results. MP2 and CCSD(T) weren't run on that search's states. The turning point of a head-on collision with that energy in the centre-of-mass frame, by interpolating each method's energies. MP2 and CCSD(T) freeze the inner shells of heavy pairs. Hartree–Fock has no correlation, so it's also tallied apart. Pairs of noble gases missed our check against 26 curves of 14 pairs, which were fitted to the scattering of fast beams between 1954 and 1974, and mostly come from one review (Leonas, Sov. Phys. Usp. 15, 266 (1973)). At the middles of those curves, from 0.4 to 78 eV, r²SCAN's closest approach is off by a mean 5.4% (the mark was 5%, the signed mean is +3.7% and the worst 13%), CCSD(T)'s by 5.4% and the ZBL formula's by 9.7%. In its changes between pairs, of a mean 0.61 Å, r²SCAN is off by 21% (the mark was a third), with the right sign in 219 of the 222 over 0.1 Å. Other pairs are unchecked."}, {"for": ["Tc"], "about": "All-electron calculations in PySCF, spin-unrestricted, with scalar relativity (spin-free X2C), Gaussian nuclei, density fitting and no spin–orbit coupling. The basis is Dyall's uncontracted all-electron triple-zeta one, to which we added even-tempered diffuse functions, and d and f functions in its gaps. It has no counterpoise correction. Of the functionals, r²SCAN is the main one, and only ωB97M-V has a term for dispersion. At each distance r²SCAN searched the spins and the numbers of filled σ, π, δ and φ orbitals, in the like double-zeta basis, with real orbitals and the symmetry C2v. It moved one electron at a time, tried the neighbouring distances' configurations and orbitals, and tried opposite spins on the two atoms. The other methods ranked up to twelve of its configurations within 2 eV of its lowest, in that basis. Its own lowest few and each of theirs were then run in the triple-zeta basis, where each method gives its lowest. They all start from r²SCAN's orbitals, so they can miss a state that it puts higher or lacks, as where Hartree–Fock would part the two spins further, or slide into another of the same symmetry. No solution's stability was tested, so one may be a saddle point, and too high. For each free atom, up to eight within 2 eV were run in every method. A d-block atom was also run from every high-spin filling of its s and d orbitals, and of their hybrids. Under about 100 eV, Hartree–Fock then made a like search of its own for the pair, and gives the lower of its two results. MP2 and CCSD(T) weren't run on that search's states. Since r²SCAN doesn't keep Tc's d⁵s², every method, with MP2 and CCSD(T), was also run under about 15 eV from the free atoms' Hartree–Fock orbitals, with Tc in that state and any spins opposed, and gives its lowest result. The turning point of a head-on collision with that energy in the centre-of-mass frame, by interpolating each method's energies. MP2 and CCSD(T) freeze the inner shells of heavy pairs. Hartree–Fock has no correlation, so it's also tallied apart. Pairs of noble gases missed our check against 26 curves of 14 pairs, which were fitted to the scattering of fast beams between 1954 and 1974, and mostly come from one review (Leonas, Sov. Phys. Usp. 15, 266 (1973)). At the middles of those curves, from 0.4 to 78 eV, r²SCAN's closest approach is off by a mean 5.4% (the mark was 5%, the signed mean is +3.7% and the worst 13%), CCSD(T)'s by 5.4% and the ZBL formula's by 9.7%. In its changes between pairs, of a mean 0.61 Å, r²SCAN is off by 21% (the mark was a third), with the right sign in 219 of the 222 over 0.1 Å. Other pairs are unchecked."}], "members": [{"member": "H", "r²SCAN": 0.965, "LDA": 0.956, "PBE0": 0.965, "ωB97M-V": 0.965, "Hartree–Fock": 0.983, "MP2": 0.96, "CCSD(T)": 0.962}, {"member": "He", "r²SCAN": 1.267, "LDA": 1.245, "PBE0": 1.264, "ωB97M-V": 1.269, "Hartree–Fock": 1.285, "MP2": 1.267, "CCSD(T)": 1.268}, {"member": "Li", "r²SCAN": 1.345, "LDA": 1.324, "PBE0": 1.344, "ωB97M-V": 1.344, "Hartree–Fock": 1.377, "MP2": 1.342, "CCSD(T)": 1.344}, {"member": "Be", "r²SCAN": 1.372, "LDA": 1.356, "PBE0": 1.373, "ωB97M-V": 1.381, "Hartree–Fock": 1.397, "MP2": 1.369, "CCSD(T)": 1.38}, {"member": "B", "r²SCAN": 1.364, "LDA": 1.34, "PBE0": 1.362, "ωB97M-V": 1.363, "Hartree–Fock": 1.4, "MP2": 1.354, "CCSD(T)": 1.363}, {"member": "C", "r²SCAN": 1.355, "LDA": 1.33, "PBE0": 1.353, "ωB97M-V": 1.356, "Hartree–Fock": 1.398, "MP2": 1.349, "CCSD(T)": 1.357}, {"member": "N", "r²SCAN": 1.346, "LDA": 1.323, "PBE0": 1.345, "ωB97M-V": 1.349, "Hartree–Fock": 1.396, "MP2": 1.346, "CCSD(T)": 1.351}, {"member": "O", "r²SCAN": 1.318, "LDA": 1.296, "PBE0": 1.318, "ωB97M-V": 1.321, "Hartree–Fock": 1.358, "MP2": 1.317, "CCSD(T)": 1.322}, {"member": "F", "r²SCAN": 1.33, "LDA": 1.31, "PBE0": 1.329, "ωB97M-V": 1.331, "Hartree–Fock": 1.354, "MP2": 1.327, "CCSD(T)": 1.33}, {"member": "Ne", "r²SCAN": 1.55, "LDA": 1.526, "PBE0": 1.55, "ωB97M-V": 1.553, "Hartree–Fock": 1.572, "MP2": 1.554, "CCSD(T)": 1.555}, {"member": "Na", "r²SCAN": 1.588, "LDA": 1.562, "PBE0": 1.587, "ωB97M-V": 1.587, "Hartree–Fock": 1.625, "MP2": 1.583, "CCSD(T)": 1.587}, {"member": "Mg", "r²SCAN": 1.632, "LDA": 1.615, "PBE0": 1.634, "ωB97M-V": 1.642, "Hartree–Fock": 1.656, "MP2": 1.628, "CCSD(T)": 1.638}, {"member": "Al", "r²SCAN": 1.619, "LDA": 1.596, "PBE0": 1.617, "ωB97M-V": 1.617, "Hartree–Fock": 1.649, "MP2": 1.609, "CCSD(T)": 1.617}, {"member": "Si", "r²SCAN": 1.624, "LDA": 1.6, "PBE0": 1.622, "ωB97M-V": 1.624, "Hartree–Fock": 1.66, "MP2": 1.622, "CCSD(T)": 1.629}, {"member": "P", "r²SCAN": 1.625, "LDA": 1.602, "PBE0": 1.623, "ωB97M-V": 1.627, "Hartree–Fock": 1.667, "MP2": 1.628, "CCSD(T)": 1.634}, {"member": "S", "r²SCAN": 1.614, "LDA": 1.59, "PBE0": 1.612, "ωB97M-V": 1.616, "Hartree–Fock": 1.654, "MP2": 1.614, "CCSD(T)": 1.621}, {"member": "Cl", "r²SCAN": 1.623, "LDA": 1.6, "PBE0": 1.621, "ωB97M-V": 1.625, "Hartree–Fock": 1.658, "MP2": 1.621, "CCSD(T)": 1.628}, {"member": "Ar", "r²SCAN": 1.822, "LDA": 1.787, "PBE0": 1.818, "ωB97M-V": 1.829, "Hartree–Fock": 1.868, "MP2": 1.825, "CCSD(T)": 1.832}, {"member": "K", "r²SCAN": 1.817, "LDA": 1.784, "PBE0": 1.816, "ωB97M-V": 1.823, "Hartree–Fock": 1.881, "MP2": 1.82, "CCSD(T)": 1.83}, {"member": "Ca", "r²SCAN": 1.781, "LDA": 1.753, "PBE0": 1.786, "ωB97M-V": 1.8, "Hartree–Fock": 1.849, "MP2": 1.795, "CCSD(T)": 1.808}, {"member": "Sc", "r²SCAN": 1.723, "LDA": 1.685, "PBE0": 1.722, "ωB97M-V": 1.729, "Hartree–Fock": 1.792, "MP2": 1.718, "CCSD(T)": 1.73}, {"member": "Ti", "r²SCAN": 1.695, "LDA": 1.653, "PBE0": 1.691, "ωB97M-V": 1.699, "Hartree–Fock": 1.771, "MP2": 1.692, "CCSD(T)": 1.7}, {"member": "V", "r²SCAN": 1.67, "LDA": 1.636, "PBE0": 1.672, "ωB97M-V": 1.677, "Hartree–Fock": 1.741, "MP2": 1.662, "CCSD(T)": 1.675}, {"member": "Cr", "r²SCAN": 1.66, "LDA": 1.629, "PBE0": 1.662, "ωB97M-V": 1.665, "Hartree–Fock": 1.718, "MP2": 1.654, "CCSD(T)": 1.66}, {"member": "Mn", "r²SCAN": 1.637, "LDA": 1.601, "PBE0": 1.643, "ωB97M-V": 1.65, "Hartree–Fock": 1.729, "MP2": 1.67, "CCSD(T)": 1.666}, {"member": "Fe", "r²SCAN": 1.595, "LDA": 1.563, "PBE0": 1.605, "ωB97M-V": 1.611, "Hartree–Fock": 1.692, "MP2": 1.612, "CCSD(T)": 1.62}, {"member": "Co", "r²SCAN": 1.574, "LDA": 1.537, "PBE0": 1.583, "ωB97M-V": 1.59, "Hartree–Fock": 1.672, "MP2": 1.571, "CCSD(T)": 1.588}, {"member": "Ni", "r²SCAN": 1.551, "LDA": 1.52, "PBE0": 1.557, "ωB97M-V": 1.564, "Hartree–Fock": 1.638, "MP2": 1.549, "CCSD(T)": 1.559}, {"member": "Cu", "r²SCAN": 1.549, "LDA": 1.53, "PBE0": 1.555, "ωB97M-V": 1.558, "Hartree–Fock": 1.597, "MP2": 1.543, "CCSD(T)": 1.552}, {"member": "Zn", "r²SCAN": 1.628, "LDA": 1.612, "PBE0": 1.634, "ωB97M-V": 1.64, "Hartree–Fock": 1.66, "MP2": 1.622, "CCSD(T)": 1.635}, {"member": "Ga", "r²SCAN": 1.643, "LDA": 1.62, "PBE0": 1.646, "ωB97M-V": 1.648, "Hartree–Fock": 1.682, "MP2": 1.635, "CCSD(T)": 1.645}, {"member": "Ge", "r²SCAN": 1.675, "LDA": 1.651, "PBE0": 1.677, "ωB97M-V": 1.68, "Hartree–Fock": 1.719, "MP2": 1.67, "CCSD(T)": 1.68}, {"member": "As", "r²SCAN": 1.7, "LDA": 1.675, "PBE0": 1.701, "ωB97M-V": 1.705, "Hartree–Fock": 1.747, "MP2": 1.7, "CCSD(T)": 1.708}, {"member": "Se", "r²SCAN": 1.709, "LDA": 1.684, "PBE0": 1.708, "ωB97M-V": 1.714, "Hartree–Fock": 1.753, "MP2": 1.705, "CCSD(T)": 1.715}, {"member": "Br", "r²SCAN": 1.732, "LDA": 1.707, "PBE0": 1.73, "ωB97M-V": 1.735, "Hartree–Fock": 1.769, "MP2": 1.725, "CCSD(T)": 1.735}, {"member": "Kr", "r²SCAN": 1.926, "LDA": 1.891, "PBE0": 1.922, "ωB97M-V": 1.933, "Hartree–Fock": 1.975, "MP2": 1.93, "CCSD(T)": 1.94}, {"member": "Rb", "r²SCAN": 1.925, "LDA": 1.892, "PBE0": 1.922, "ωB97M-V": 1.929, "Hartree–Fock": 1.987, "MP2": 1.926, "CCSD(T)": 1.938}, {"member": "Sr", "r²SCAN": 1.897, "LDA": 1.872, "PBE0": 1.899, "ωB97M-V": 1.915, "Hartree–Fock": 1.956, "MP2": 1.906, "CCSD(T)": 1.919}, {"member": "Y", "r²SCAN": 1.842, "LDA": 1.806, "PBE0": 1.835, "ωB97M-V": 1.843, "Hartree–Fock": 1.893, "MP2": 1.83, "CCSD(T)": 1.844}, {"member": "Zr", "r²SCAN": 1.807, "LDA": 1.769, "PBE0": 1.801, "ωB97M-V": 1.809, "Hartree–Fock": 1.866, "MP2": 1.795, "CCSD(T)": 1.81}, {"member": "Nb", "r²SCAN": 1.788, "LDA": 1.748, "PBE0": 1.784, "ωB97M-V": 1.783, "Hartree–Fock": 1.847, "MP2": 1.767, "CCSD(T)": 1.779}, {"member": "Mo", "r²SCAN": 1.782, "LDA": 1.748, "PBE0": 1.78, "ωB97M-V": 1.784, "Hartree–Fock": 1.843, "MP2": 1.77, "CCSD(T)": 1.782}, {"member": "Tc", "r²SCAN": 1.744, "LDA": 1.708, "PBE0": 1.74, "ωB97M-V": 1.747, "Hartree–Fock": 1.814, "MP2": 1.736, "CCSD(T)": 1.75}, {"member": "Ru", "r²SCAN": 1.712, "LDA": 1.679, "PBE0": 1.715, "ωB97M-V": 1.717, "Hartree–Fock": 1.78, "MP2": 1.7, "CCSD(T)": 1.715}, {"member": "Rh", "r²SCAN": 1.688, "LDA": 1.655, "PBE0": 1.692, "ωB97M-V": 1.695, "Hartree–Fock": 1.765, "MP2": 1.672, "CCSD(T)": 1.691}, {"member": "Pd", "r²SCAN": 1.691, "LDA": 1.67, "PBE0": 1.698, "ωB97M-V": 1.709, "Hartree–Fock": 1.743, "MP2": 1.684, "CCSD(T)": 1.696}, {"member": "Ag", "r²SCAN": 1.711, "LDA": 1.687, "PBE0": 1.715, "ωB97M-V": 1.718, "Hartree–Fock": 1.757, "MP2": 1.699, "CCSD(T)": 1.712}, {"member": "Cd", "r²SCAN": 1.781, "LDA": 1.76, "PBE0": 1.784, "ωB97M-V": 1.788, "Hartree–Fock": 1.81, "MP2": 1.774, "CCSD(T)": 1.786}, {"member": "In", "r²SCAN": 1.787, "LDA": 1.76, "PBE0": 1.787, "ωB97M-V": 1.789, "Hartree–Fock": 1.824, "MP2": 1.776, "CCSD(T)": 1.788}, {"member": "Sn", "r²SCAN": 1.818, "LDA": 1.791, "PBE0": 1.818, "ωB97M-V": 1.821, "Hartree–Fock": 1.859, "MP2": 1.811, "CCSD(T)": 1.822}, {"member": "Sb", "r²SCAN": 1.846, "LDA": 1.817, "PBE0": 1.844, "ωB97M-V": 1.848, "Hartree–Fock": 1.89, "MP2": 1.842, "CCSD(T)": 1.852}, {"member": "Te", "r²SCAN": 1.859, "LDA": 1.83, "PBE0": 1.855, "ωB97M-V": 1.861, "Hartree–Fock": 1.901, "MP2": 1.852, "CCSD(T)": 1.863}, {"member": "Xe", "r²SCAN": 2.049, "LDA": 2.014, "PBE0": 2.045, "ωB97M-V": 2.058, "Hartree–Fock": 2.104, "MP2": 2.048, "CCSD(T)": 2.062}, {"member": "Cs", "r²SCAN": 2.035, "LDA": 2.003, "PBE0": 2.032, "ωB97M-V": 2.041, "Hartree–Fock": 2.101, "MP2": 2.035, "CCSD(T)": 2.049}, {"member": "Ba", "r²SCAN": 1.989, "LDA": 1.963, "PBE0": 1.99, "ωB97M-V": 2.006, "Hartree–Fock": 2.052, "MP2": 1.999, "CCSD(T)": 2.013}, {"member": "Lu", "r²SCAN": 1.814, "LDA": 1.783, "PBE0": 1.816, "ωB97M-V": 1.822, "Hartree–Fock": 1.872, "MP2": 1.81, "CCSD(T)": 1.826}, {"member": "Hf", "r²SCAN": 1.803, "LDA": 1.772, "PBE0": 1.805, "ωB97M-V": 1.813, "Hartree–Fock": 1.864, "MP2": 1.791, "CCSD(T)": 1.81}, {"member": "Ta", "r²SCAN": 1.788, "LDA": 1.756, "PBE0": 1.79, "ωB97M-V": 1.799, "Hartree–Fock": 1.848, "MP2": 1.775, "CCSD(T)": 1.794}, {"member": "W", "r²SCAN": 1.794, "LDA": 1.754, "PBE0": 1.792, "ωB97M-V": 1.79, "Hartree–Fock": 1.851, "MP2": 1.773, "CCSD(T)": 1.787}, {"member": "Re", "r²SCAN": 1.778, "LDA": 1.747, "PBE0": 1.779, "ωB97M-V": 1.789, "Hartree–Fock": 1.849, "MP2": 1.79, "CCSD(T)": 1.798}, {"member": "Os", "r²SCAN": 1.743, "LDA": 1.714, "PBE0": 1.746, "ωB97M-V": 1.757, "Hartree–Fock": 1.812, "MP2": 1.75, "CCSD(T)": 1.761}, {"member": "Ir", "r²SCAN": 1.72, "LDA": 1.689, "PBE0": 1.722, "ωB97M-V": 1.731, "Hartree–Fock": 1.79, "MP2": 1.719, "CCSD(T)": 1.732}, {"member": "Pt", "r²SCAN": 1.715, "LDA": 1.691, "PBE0": 1.72, "ωB97M-V": 1.726, "Hartree–Fock": 1.772, "MP2": 1.712, "CCSD(T)": 1.725}, {"member": "Au", "r²SCAN": 1.742, "LDA": 1.72, "PBE0": 1.746, "ωB97M-V": 1.752, "Hartree–Fock": 1.787, "MP2": 1.742, "CCSD(T)": 1.752}, {"member": "Hg", "r²SCAN": 1.832, "LDA": 1.81, "PBE0": 1.834, "ωB97M-V": 1.837, "Hartree–Fock": 1.86, "MP2": 1.837, "CCSD(T)": 1.845}, {"member": "Tl", "r²SCAN": 1.835, "LDA": 1.808, "PBE0": 1.834, "ωB97M-V": 1.837, "Hartree–Fock": 1.873, "MP2": 1.836, "CCSD(T)": 1.844}, {"member": "Bi", "r²SCAN": 1.902, "LDA": 1.871, "PBE0": 1.899, "ωB97M-V": 1.903, "Hartree–Fock": 1.947, "MP2": 1.897, "CCSD(T)": 1.907}], "agreement": {"margin": 0.005, "all methods but Hartree–Fock": {"on_each_member's_sign": {"agree": 67, "disagree": 0}, "on_each_pair's_order": {"agree": 2102, "disagree": 29, "too_close_to_tell": 80}}, "all methods": {"on_each_member's_sign": {"agree": 67, "disagree": 0}, "on_each_pair's_order": {"agree": 2048, "disagree": 73, "too_close_to_tell": 90}}, "LDA against r²SCAN": {"on_each_member's_sign": {"agree": 67, "disagree": 0}, "on_each_pair's_order": {"agree": 2130, "disagree": 5, "too_close_to_tell": 76}, "mean_difference": -0.0278, "mean_absolute_difference_as_percent_of_the_mean_size": 1.7, "mean_absolute_difference_in_changes_between_members_as_percent_of_their_mean_size": 3.6}, "PBE0 against r²SCAN": {"on_each_member's_sign": {"agree": 67, "disagree": 0}, "on_each_pair's_order": {"agree": 2145, "disagree": 0, "too_close_to_tell": 66}, "mean_difference": 0.000373, "mean_absolute_difference_as_percent_of_the_mean_size": 0.2, "mean_absolute_difference_in_changes_between_members_as_percent_of_their_mean_size": 1.9}, "ωB97M-V against r²SCAN": {"on_each_member's_sign": {"agree": 67, "disagree": 0}, "on_each_pair's_order": {"agree": 2141, "disagree": 5, "too_close_to_tell": 65}, "mean_difference": 0.00591, "mean_absolute_difference_as_percent_of_the_mean_size": 0.4, "mean_absolute_difference_in_changes_between_members_as_percent_of_their_mean_size": 3.0}, "MP2 against r²SCAN": {"on_each_member's_sign": {"agree": 67, "disagree": 0}, "on_each_pair's_order": {"agree": 2123, "disagree": 14, "too_close_to_tell": 74}, "mean_difference": -0.00297, "mean_absolute_difference_as_percent_of_the_mean_size": 0.4, "mean_absolute_difference_in_changes_between_members_as_percent_of_their_mean_size": 4.3}, "CCSD(T) against r²SCAN": {"on_each_member's_sign": {"agree": 67, "disagree": 0}, "on_each_pair's_order": {"agree": 2133, "disagree": 11, "too_close_to_tell": 67}, "mean_difference": 0.00709, "mean_absolute_difference_as_percent_of_the_mean_size": 0.5, "mean_absolute_difference_in_changes_between_members_as_percent_of_their_mean_size": 3.9}, "Hartree–Fock against r²SCAN": {"on_each_member's_sign": {"agree": 67, "disagree": 0}, "on_each_pair's_order": {"agree": 2084, "disagree": 36, "too_close_to_tell": 91}, "mean_difference": 0.051, "mean_absolute_difference_as_percent_of_the_mean_size": 3.0, "mean_absolute_difference_in_changes_between_members_as_percent_of_their_mean_size": 10.1}}}, {"quantity": "the closest approach at 100 eV, in Å", "methods_and_checks": [{"for": ["H", "He", "Li", "Be", "B", "C", "N", "O", "F", "Ne", "Na", "Mg", "Al", "Si", "P", "S", "Cl", "Ar", "K", "Ca", "Sc", "Ti", "V", "Cr", "Mn", "Fe", "Co", "Ni", "Cu", "Zn", "Ga", "Ge", "As", "Se", "Br", "Kr", "Rb", "Sr", "Y", "Zr", "Nb", "Mo", "Ru", "Rh", "Pd", "Ag", "Cd", "In", "Sn", "Sb", "Te", "Xe", "Cs", "Ba", "Lu", "Hf", "Ta", "W", "Re", "Os", "Ir", "Pt", "Au", "Hg", "Tl", "Bi"], "about": "All-electron calculations in PySCF, spin-unrestricted, with scalar relativity (spin-free X2C), Gaussian nuclei, density fitting and no spin–orbit coupling. The basis is Dyall's uncontracted all-electron triple-zeta one, to which we added even-tempered diffuse functions, and d and f functions in its gaps. It has no counterpoise correction. Of the functionals, r²SCAN is the main one, and only ωB97M-V has a term for dispersion. At each distance r²SCAN searched the spins and the numbers of filled σ, π, δ and φ orbitals, in the like double-zeta basis, with real orbitals and the symmetry C2v. It moved one electron at a time, tried the neighbouring distances' configurations and orbitals, and tried opposite spins on the two atoms. The other methods ranked up to twelve of its configurations within 2 eV of its lowest, in that basis. Its own lowest few and each of theirs were then run in the triple-zeta basis, where each method gives its lowest. They all start from r²SCAN's orbitals, so they can miss a state that it puts higher or lacks, as where Hartree–Fock would part the two spins further, or slide into another of the same symmetry. No solution's stability was tested, so one may be a saddle point, and too high. For each free atom, up to eight within 2 eV were run in every method. A d-block atom was also run from every high-spin filling of its s and d orbitals, and of their hybrids. Under about 100 eV, Hartree–Fock then made a like search of its own for the pair, and gives the lower of its two results. MP2 and CCSD(T) weren't run on that search's states. The turning point of a head-on collision with that energy in the centre-of-mass frame, by interpolating each method's energies. MP2 and CCSD(T) freeze the inner shells of heavy pairs. Hartree–Fock has no correlation, so it's also tallied apart. Pairs of noble gases missed our check against 26 curves of 14 pairs, which were fitted to the scattering of fast beams between 1954 and 1974, and mostly come from one review (Leonas, Sov. Phys. Usp. 15, 266 (1973)). At the middles of those curves, from 0.4 to 78 eV, r²SCAN's closest approach is off by a mean 5.4% (the mark was 5%, the signed mean is +3.7% and the worst 13%), CCSD(T)'s by 5.4% and the ZBL formula's by 9.7%. In its changes between pairs, of a mean 0.61 Å, r²SCAN is off by 21% (the mark was a third), with the right sign in 219 of the 222 over 0.1 Å. Other pairs are unchecked."}, {"for": ["Tc"], "about": "All-electron calculations in PySCF, spin-unrestricted, with scalar relativity (spin-free X2C), Gaussian nuclei, density fitting and no spin–orbit coupling. The basis is Dyall's uncontracted all-electron triple-zeta one, to which we added even-tempered diffuse functions, and d and f functions in its gaps. It has no counterpoise correction. Of the functionals, r²SCAN is the main one, and only ωB97M-V has a term for dispersion. At each distance r²SCAN searched the spins and the numbers of filled σ, π, δ and φ orbitals, in the like double-zeta basis, with real orbitals and the symmetry C2v. It moved one electron at a time, tried the neighbouring distances' configurations and orbitals, and tried opposite spins on the two atoms. The other methods ranked up to twelve of its configurations within 2 eV of its lowest, in that basis. Its own lowest few and each of theirs were then run in the triple-zeta basis, where each method gives its lowest. They all start from r²SCAN's orbitals, so they can miss a state that it puts higher or lacks, as where Hartree–Fock would part the two spins further, or slide into another of the same symmetry. No solution's stability was tested, so one may be a saddle point, and too high. For each free atom, up to eight within 2 eV were run in every method. A d-block atom was also run from every high-spin filling of its s and d orbitals, and of their hybrids. Under about 100 eV, Hartree–Fock then made a like search of its own for the pair, and gives the lower of its two results. MP2 and CCSD(T) weren't run on that search's states. Since r²SCAN doesn't keep Tc's d⁵s², every method, with MP2 and CCSD(T), was also run under about 15 eV from the free atoms' Hartree–Fock orbitals, with Tc in that state and any spins opposed, and gives its lowest result. The turning point of a head-on collision with that energy in the centre-of-mass frame, by interpolating each method's energies. MP2 and CCSD(T) freeze the inner shells of heavy pairs. Hartree–Fock has no correlation, so it's also tallied apart. Pairs of noble gases missed our check against 26 curves of 14 pairs, which were fitted to the scattering of fast beams between 1954 and 1974, and mostly come from one review (Leonas, Sov. Phys. Usp. 15, 266 (1973)). At the middles of those curves, from 0.4 to 78 eV, r²SCAN's closest approach is off by a mean 5.4% (the mark was 5%, the signed mean is +3.7% and the worst 13%), CCSD(T)'s by 5.4% and the ZBL formula's by 9.7%. In its changes between pairs, of a mean 0.61 Å, r²SCAN is off by 21% (the mark was a third), with the right sign in 219 of the 222 over 0.1 Å. Other pairs are unchecked."}], "members": [{"member": "H", "r²SCAN": 0.544, "LDA": 0.543, "PBE0": 0.544, "ωB97M-V": 0.544, "Hartree–Fock": 0.547, "MP2": 0.543, "CCSD(T)": 0.544}, {"member": "He", "r²SCAN": 0.699, "LDA": 0.696, "PBE0": 0.699, "ωB97M-V": 0.7, "Hartree–Fock": 0.703, "MP2": 0.699, "CCSD(T)": 0.699}, {"member": "Li", "r²SCAN": 0.773, "LDA": 0.768, "PBE0": 0.772, "ωB97M-V": 0.773, "Hartree–Fock": 0.778, "MP2": 0.772, "CCSD(T)": 0.772}, {"member": "Be", "r²SCAN": 0.83, "LDA": 0.825, "PBE0": 0.83, "ωB97M-V": 0.831, "Hartree–Fock": 0.836, "MP2": 0.829, "CCSD(T)": 0.831}, {"member": "B", "r²SCAN": 0.872, "LDA": 0.866, "PBE0": 0.872, "ωB97M-V": 0.874, "Hartree–Fock": 0.88, "MP2": 0.872, "CCSD(T)": 0.874}, {"member": "C", "r²SCAN": 0.899, "LDA": 0.893, "PBE0": 0.899, "ωB97M-V": 0.901, "Hartree–Fock": 0.909, "MP2": 0.9, "CCSD(T)": 0.901}, {"member": "N", "r²SCAN": 0.921, "LDA": 0.915, "PBE0": 0.921, "ωB97M-V": 0.922, "Hartree–Fock": 0.932, "MP2": 0.922, "CCSD(T)": 0.923}, {"member": "O", "r²SCAN": 0.931, "LDA": 0.925, "PBE0": 0.931, "ωB97M-V": 0.932, "Hartree–Fock": 0.94, "MP2": 0.931, "CCSD(T)": 0.933}, {"member": "F", "r²SCAN": 0.945, "LDA": 0.939, "PBE0": 0.944, "ωB97M-V": 0.946, "Hartree–Fock": 0.951, "MP2": 0.945, "CCSD(T)": 0.946}, {"member": "Ne", "r²SCAN": 0.98, "LDA": 0.975, "PBE0": 0.98, "ωB97M-V": 0.981, "Hartree–Fock": 0.984, "MP2": 0.98, "CCSD(T)": 0.981}, {"member": "Na", "r²SCAN": 1.001, "LDA": 0.995, "PBE0": 1.0, "ωB97M-V": 1.001, "Hartree–Fock": 1.007, "MP2": 1.0, "CCSD(T)": 1.001}, {"member": "Mg", "r²SCAN": 1.027, "LDA": 1.022, "PBE0": 1.027, "ωB97M-V": 1.029, "Hartree–Fock": 1.033, "MP2": 1.027, "CCSD(T)": 1.028}, {"member": "Al", "r²SCAN": 1.051, "LDA": 1.044, "PBE0": 1.051, "ωB97M-V": 1.051, "Hartree–Fock": 1.058, "MP2": 1.049, "CCSD(T)": 1.051}, {"member": "Si", "r²SCAN": 1.075, "LDA": 1.068, "PBE0": 1.075, "ωB97M-V": 1.076, "Hartree–Fock": 1.084, "MP2": 1.076, "CCSD(T)": 1.078}, {"member": "P", "r²SCAN": 1.097, "LDA": 1.09, "PBE0": 1.097, "ωB97M-V": 1.098, "Hartree–Fock": 1.107, "MP2": 1.098, "CCSD(T)": 1.099}, {"member": "S", "r²SCAN": 1.113, "LDA": 1.105, "PBE0": 1.112, "ωB97M-V": 1.114, "Hartree–Fock": 1.123, "MP2": 1.113, "CCSD(T)": 1.115}, {"member": "Cl", "r²SCAN": 1.129, "LDA": 1.121, "PBE0": 1.128, "ωB97M-V": 1.13, "Hartree–Fock": 1.139, "MP2": 1.129, "CCSD(T)": 1.131}, {"member": "Ar", "r²SCAN": 1.161, "LDA": 1.153, "PBE0": 1.16, "ωB97M-V": 1.163, "Hartree–Fock": 1.171, "MP2": 1.162, "CCSD(T)": 1.164}, {"member": "K", "r²SCAN": 1.17, "LDA": 1.162, "PBE0": 1.17, "ωB97M-V": 1.173, "Hartree–Fock": 1.184, "MP2": 1.172, "CCSD(T)": 1.174}, {"member": "Ca", "r²SCAN": 1.167, "LDA": 1.159, "PBE0": 1.168, "ωB97M-V": 1.172, "Hartree–Fock": 1.184, "MP2": 1.171, "CCSD(T)": 1.174}, {"member": "Sc", "r²SCAN": 1.156, "LDA": 1.149, "PBE0": 1.157, "ωB97M-V": 1.16, "Hartree–Fock": 1.172, "MP2": 1.159, "CCSD(T)": 1.162}, {"member": "Ti", "r²SCAN": 1.145, "LDA": 1.137, "PBE0": 1.146, "ωB97M-V": 1.148, "Hartree–Fock": 1.159, "MP2": 1.146, "CCSD(T)": 1.149}, {"member": "V", "r²SCAN": 1.137, "LDA": 1.129, "PBE0": 1.137, "ωB97M-V": 1.139, "Hartree–Fock": 1.152, "MP2": 1.135, "CCSD(T)": 1.139}, {"member": "Cr", "r²SCAN": 1.131, "LDA": 1.122, "PBE0": 1.132, "ωB97M-V": 1.133, "Hartree–Fock": 1.148, "MP2": 1.13, "CCSD(T)": 1.134}, {"member": "Mn", "r²SCAN": 1.12, "LDA": 1.11, "PBE0": 1.122, "ωB97M-V": 1.124, "Hartree–Fock": 1.143, "MP2": 1.126, "CCSD(T)": 1.129}, {"member": "Fe", "r²SCAN": 1.106, "LDA": 1.097, "PBE0": 1.108, "ωB97M-V": 1.11, "Hartree–Fock": 1.128, "MP2": 1.11, "CCSD(T)": 1.114}, {"member": "Co", "r²SCAN": 1.095, "LDA": 1.087, "PBE0": 1.096, "ωB97M-V": 1.098, "Hartree–Fock": 1.114, "MP2": 1.091, "CCSD(T)": 1.098}, {"member": "Ni", "r²SCAN": 1.09, "LDA": 1.084, "PBE0": 1.091, "ωB97M-V": 1.093, "Hartree–Fock": 1.105, "MP2": 1.089, "CCSD(T)": 1.092}, {"member": "Cu", "r²SCAN": 1.094, "LDA": 1.089, "PBE0": 1.095, "ωB97M-V": 1.096, "Hartree–Fock": 1.101, "MP2": 1.094, "CCSD(T)": 1.095}, {"member": "Zn", "r²SCAN": 1.114, "LDA": 1.11, "PBE0": 1.115, "ωB97M-V": 1.117, "Hartree–Fock": 1.12, "MP2": 1.113, "CCSD(T)": 1.115}, {"member": "Ga", "r²SCAN": 1.131, "LDA": 1.125, "PBE0": 1.131, "ωB97M-V": 1.133, "Hartree–Fock": 1.138, "MP2": 1.129, "CCSD(T)": 1.131}, {"member": "Ge", "r²SCAN": 1.151, "LDA": 1.145, "PBE0": 1.151, "ωB97M-V": 1.153, "Hartree–Fock": 1.159, "MP2": 1.15, "CCSD(T)": 1.152}, {"member": "As", "r²SCAN": 1.171, "LDA": 1.164, "PBE0": 1.171, "ωB97M-V": 1.173, "Hartree–Fock": 1.181, "MP2": 1.17, "CCSD(T)": 1.172}, {"member": "Se", "r²SCAN": 1.189, "LDA": 1.182, "PBE0": 1.189, "ωB97M-V": 1.191, "Hartree–Fock": 1.199, "MP2": 1.188, "CCSD(T)": 1.19}, {"member": "Br", "r²SCAN": 1.208, "LDA": 1.201, "PBE0": 1.208, "ωB97M-V": 1.21, "Hartree–Fock": 1.218, "MP2": 1.206, "CCSD(T)": 1.209}, {"member": "Kr", "r²SCAN": 1.245, "LDA": 1.236, "PBE0": 1.244, "ωB97M-V": 1.246, "Hartree–Fock": 1.253, "MP2": 1.245, "CCSD(T)": 1.247}, {"member": "Rb", "r²SCAN": 1.259, "LDA": 1.251, "PBE0": 1.258, "ωB97M-V": 1.261, "Hartree–Fock": 1.271, "MP2": 1.261, "CCSD(T)": 1.263}, {"member": "Sr", "r²SCAN": 1.263, "LDA": 1.256, "PBE0": 1.263, "ωB97M-V": 1.267, "Hartree–Fock": 1.278, "MP2": 1.266, "CCSD(T)": 1.269}, {"member": "Y", "r²SCAN": 1.26, "LDA": 1.251, "PBE0": 1.259, "ωB97M-V": 1.263, "Hartree–Fock": 1.274, "MP2": 1.261, "CCSD(T)": 1.264}, {"member": "Zr", "r²SCAN": 1.256, "LDA": 1.245, "PBE0": 1.254, "ωB97M-V": 1.257, "Hartree–Fock": 1.269, "MP2": 1.254, "CCSD(T)": 1.258}, {"member": "Nb", "r²SCAN": 1.251, "LDA": 1.24, "PBE0": 1.25, "ωB97M-V": 1.251, "Hartree–Fock": 1.267, "MP2": 1.247, "CCSD(T)": 1.251}, {"member": "Mo", "r²SCAN": 1.248, "LDA": 1.238, "PBE0": 1.248, "ωB97M-V": 1.249, "Hartree–Fock": 1.265, "MP2": 1.245, "CCSD(T)": 1.249}, {"member": "Tc", "r²SCAN": 1.238, "LDA": 1.228, "PBE0": 1.238, "ωB97M-V": 1.24, "Hartree–Fock": 1.256, "MP2": 1.236, "CCSD(T)": 1.241}, {"member": "Ru", "r²SCAN": 1.23, "LDA": 1.221, "PBE0": 1.23, "ωB97M-V": 1.231, "Hartree–Fock": 1.246, "MP2": 1.227, "CCSD(T)": 1.232}, {"member": "Rh", "r²SCAN": 1.224, "LDA": 1.216, "PBE0": 1.224, "ωB97M-V": 1.225, "Hartree–Fock": 1.237, "MP2": 1.221, "CCSD(T)": 1.225}, {"member": "Pd", "r²SCAN": 1.222, "LDA": 1.217, "PBE0": 1.223, "ωB97M-V": 1.225, "Hartree–Fock": 1.232, "MP2": 1.222, "CCSD(T)": 1.224}, {"member": "Ag", "r²SCAN": 1.227, "LDA": 1.221, "PBE0": 1.227, "ωB97M-V": 1.229, "Hartree–Fock": 1.237, "MP2": 1.225, "CCSD(T)": 1.228}, {"member": "Cd", "r²SCAN": 1.242, "LDA": 1.236, "PBE0": 1.242, "ωB97M-V": 1.244, "Hartree–Fock": 1.25, "MP2": 1.241, "CCSD(T)": 1.243}, {"member": "In", "r²SCAN": 1.252, "LDA": 1.245, "PBE0": 1.251, "ωB97M-V": 1.253, "Hartree–Fock": 1.26, "MP2": 1.25, "CCSD(T)": 1.252}, {"member": "Sn", "r²SCAN": 1.266, "LDA": 1.258, "PBE0": 1.265, "ωB97M-V": 1.267, "Hartree–Fock": 1.275, "MP2": 1.264, "CCSD(T)": 1.267}, {"member": "Sb", "r²SCAN": 1.281, "LDA": 1.273, "PBE0": 1.281, "ωB97M-V": 1.282, "Hartree–Fock": 1.291, "MP2": 1.28, "CCSD(T)": 1.282}, {"member": "Te", "r²SCAN": 1.296, "LDA": 1.288, "PBE0": 1.295, "ωB97M-V": 1.297, "Hartree–Fock": 1.306, "MP2": 1.294, "CCSD(T)": 1.297}, {"member": "Xe", "r²SCAN": 1.344, "LDA": 1.335, "PBE0": 1.343, "ωB97M-V": 1.346, "Hartree–Fock": 1.355, "MP2": 1.342, "CCSD(T)": 1.346}, {"member": "Cs", "r²SCAN": 1.354, "LDA": 1.344, "PBE0": 1.352, "ωB97M-V": 1.355, "Hartree–Fock": 1.368, "MP2": 1.354, "CCSD(T)": 1.357}, {"member": "Ba", "r²SCAN": 1.352, "LDA": 1.343, "PBE0": 1.352, "ωB97M-V": 1.356, "Hartree–Fock": 1.369, "MP2": 1.358, "CCSD(T)": 1.361}, {"member": "Lu", "r²SCAN": 1.261, "LDA": 1.254, "PBE0": 1.263, "ωB97M-V": 1.265, "Hartree–Fock": 1.277, "MP2": 1.265, "CCSD(T)": 1.269}, {"member": "Hf", "r²SCAN": 1.267, "LDA": 1.259, "PBE0": 1.268, "ωB97M-V": 1.271, "Hartree–Fock": 1.283, "MP2": 1.264, "CCSD(T)": 1.27}, {"member": "Ta", "r²SCAN": 1.27, "LDA": 1.26, "PBE0": 1.27, "ωB97M-V": 1.273, "Hartree–Fock": 1.287, "MP2": 1.264, "CCSD(T)": 1.271}, {"member": "W", "r²SCAN": 1.273, "LDA": 1.263, "PBE0": 1.273, "ωB97M-V": 1.275, "Hartree–Fock": 1.292, "MP2": 1.268, "CCSD(T)": 1.273}, {"member": "Re", "r²SCAN": 1.273, "LDA": 1.265, "PBE0": 1.274, "ωB97M-V": 1.277, "Hartree–Fock": 1.292, "MP2": 1.279, "CCSD(T)": 1.281}, {"member": "Os", "r²SCAN": 1.269, "LDA": 1.261, "PBE0": 1.27, "ωB97M-V": 1.272, "Hartree–Fock": 1.284, "MP2": 1.273, "CCSD(T)": 1.276}, {"member": "Ir", "r²SCAN": 1.268, "LDA": 1.26, "PBE0": 1.268, "ωB97M-V": 1.27, "Hartree–Fock": 1.281, "MP2": 1.27, "CCSD(T)": 1.273}, {"member": "Pt", "r²SCAN": 1.268, "LDA": 1.262, "PBE0": 1.269, "ωB97M-V": 1.27, "Hartree–Fock": 1.28, "MP2": 1.271, "CCSD(T)": 1.273}, {"member": "Au", "r²SCAN": 1.275, "LDA": 1.268, "PBE0": 1.275, "ωB97M-V": 1.276, "Hartree–Fock": 1.284, "MP2": 1.277, "CCSD(T)": 1.279}, {"member": "Hg", "r²SCAN": 1.293, "LDA": 1.287, "PBE0": 1.293, "ωB97M-V": 1.294, "Hartree–Fock": 1.3, "MP2": 1.296, "CCSD(T)": 1.298}, {"member": "Tl", "r²SCAN": 1.303, "LDA": 1.296, "PBE0": 1.303, "ωB97M-V": 1.304, "Hartree–Fock": 1.311, "MP2": 1.305, "CCSD(T)": 1.307}, {"member": "Bi", "r²SCAN": 1.333, "LDA": 1.324, "PBE0": 1.332, "ωB97M-V": 1.333, "Hartree–Fock": 1.342, "MP2": 1.331, "CCSD(T)": 1.334}], "agreement": {"margin": 0.005, "all methods but Hartree–Fock": {"on_each_member's_sign": {"agree": 67, "disagree": 0}, "on_each_pair's_order": {"agree": 2105, "disagree": 0, "too_close_to_tell": 106}}, "all methods": {"on_each_member's_sign": {"agree": 67, "disagree": 0}, "on_each_pair's_order": {"agree": 2095, "disagree": 6, "too_close_to_tell": 110}}, "LDA against r²SCAN": {"on_each_member's_sign": {"agree": 67, "disagree": 0}, "on_each_pair's_order": {"agree": 2128, "disagree": 0, "too_close_to_tell": 83}, "mean_difference": -0.00731, "mean_absolute_difference_as_percent_of_the_mean_size": 0.6, "mean_absolute_difference_in_changes_between_members_as_percent_of_their_mean_size": 1.2}, "PBE0 against r²SCAN": {"on_each_member's_sign": {"agree": 67, "disagree": 0}, "on_each_pair's_order": {"agree": 2135, "disagree": 0, "too_close_to_tell": 76}, "mean_difference": 0.0, "mean_absolute_difference_as_percent_of_the_mean_size": 0.0, "mean_absolute_difference_in_changes_between_members_as_percent_of_their_mean_size": 0.5}, "ωB97M-V against r²SCAN": {"on_each_member's_sign": {"agree": 67, "disagree": 0}, "on_each_pair's_order": {"agree": 2129, "disagree": 0, "too_close_to_tell": 82}, "mean_difference": 0.0019, "mean_absolute_difference_as_percent_of_the_mean_size": 0.2, "mean_absolute_difference_in_changes_between_members_as_percent_of_their_mean_size": 0.8}, "MP2 against r²SCAN": {"on_each_member's_sign": {"agree": 67, "disagree": 0}, "on_each_pair's_order": {"agree": 2114, "disagree": 0, "too_close_to_tell": 97}, "mean_difference": -5.97e-05, "mean_absolute_difference_as_percent_of_the_mean_size": 0.2, "mean_absolute_difference_in_changes_between_members_as_percent_of_their_mean_size": 1.7}, "CCSD(T) against r²SCAN": {"on_each_member's_sign": {"agree": 67, "disagree": 0}, "on_each_pair's_order": {"agree": 2120, "disagree": 0, "too_close_to_tell": 91}, "mean_difference": 0.0026, "mean_absolute_difference_as_percent_of_the_mean_size": 0.2, "mean_absolute_difference_in_changes_between_members_as_percent_of_their_mean_size": 1.5}, "Hartree–Fock against r²SCAN": {"on_each_member's_sign": {"agree": 67, "disagree": 0}, "on_each_pair's_order": {"agree": 2117, "disagree": 1, "too_close_to_tell": 93}, "mean_difference": 0.0115, "mean_absolute_difference_as_percent_of_the_mean_size": 1.0, "mean_absolute_difference_in_changes_between_members_as_percent_of_their_mean_size": 3.1}}}, {"quantity": "the closest approach at 100 eV less the ZBL formula's, in % of that", "methods_and_checks": [{"for": ["H", "He", "Li", "Be", "B", "C", "N", "O", "F", "Ne", "Na", "Mg", "Al", "Si", "P", "S", "Cl", "Ar", "K", "Ca", "Sc", "Ti", "V", "Cr", "Mn", "Fe", "Co", "Ni", "Cu", "Zn", "Ga", "Ge", "As", "Se", "Br", "Kr", "Rb", "Sr", "Y", "Zr", "Nb", "Mo", "Ru", "Rh", "Pd", "Ag", "Cd", "In", "Sn", "Sb", "Te", "Xe", "Cs", "Ba", "Lu", "Hf", "Ta", "W", "Re", "Os", "Ir", "Pt", "Au", "Hg", "Tl", "Bi"], "about": "All-electron calculations in PySCF, spin-unrestricted, with scalar relativity (spin-free X2C), Gaussian nuclei, density fitting and no spin–orbit coupling. The basis is Dyall's uncontracted all-electron triple-zeta one, to which we added even-tempered diffuse functions, and d and f functions in its gaps. It has no counterpoise correction. Of the functionals, r²SCAN is the main one, and only ωB97M-V has a term for dispersion. At each distance r²SCAN searched the spins and the numbers of filled σ, π, δ and φ orbitals, in the like double-zeta basis, with real orbitals and the symmetry C2v. It moved one electron at a time, tried the neighbouring distances' configurations and orbitals, and tried opposite spins on the two atoms. The other methods ranked up to twelve of its configurations within 2 eV of its lowest, in that basis. Its own lowest few and each of theirs were then run in the triple-zeta basis, where each method gives its lowest. They all start from r²SCAN's orbitals, so they can miss a state that it puts higher or lacks, as where Hartree–Fock would part the two spins further, or slide into another of the same symmetry. No solution's stability was tested, so one may be a saddle point, and too high. For each free atom, up to eight within 2 eV were run in every method. A d-block atom was also run from every high-spin filling of its s and d orbitals, and of their hybrids. Under about 100 eV, Hartree–Fock then made a like search of its own for the pair, and gives the lower of its two results. MP2 and CCSD(T) weren't run on that search's states. The turning point of a head-on collision with that energy in the centre-of-mass frame, by interpolating each method's energies. MP2 and CCSD(T) freeze the inner shells of heavy pairs. Hartree–Fock has no correlation, so it's also tallied apart. Pairs of noble gases missed our check against 26 curves of 14 pairs, which were fitted to the scattering of fast beams between 1954 and 1974, and mostly come from one review (Leonas, Sov. Phys. Usp. 15, 266 (1973)). At the middles of those curves, from 0.4 to 78 eV, r²SCAN's closest approach is off by a mean 5.4% (the mark was 5%, the signed mean is +3.7% and the worst 13%), CCSD(T)'s by 5.4% and the ZBL formula's by 9.7%. In its changes between pairs, of a mean 0.61 Å, r²SCAN is off by 21% (the mark was a third), with the right sign in 219 of the 222 over 0.1 Å. Other pairs are unchecked."}, {"for": ["Tc"], "about": "All-electron calculations in PySCF, spin-unrestricted, with scalar relativity (spin-free X2C), Gaussian nuclei, density fitting and no spin–orbit coupling. The basis is Dyall's uncontracted all-electron triple-zeta one, to which we added even-tempered diffuse functions, and d and f functions in its gaps. It has no counterpoise correction. Of the functionals, r²SCAN is the main one, and only ωB97M-V has a term for dispersion. At each distance r²SCAN searched the spins and the numbers of filled σ, π, δ and φ orbitals, in the like double-zeta basis, with real orbitals and the symmetry C2v. It moved one electron at a time, tried the neighbouring distances' configurations and orbitals, and tried opposite spins on the two atoms. The other methods ranked up to twelve of its configurations within 2 eV of its lowest, in that basis. Its own lowest few and each of theirs were then run in the triple-zeta basis, where each method gives its lowest. They all start from r²SCAN's orbitals, so they can miss a state that it puts higher or lacks, as where Hartree–Fock would part the two spins further, or slide into another of the same symmetry. No solution's stability was tested, so one may be a saddle point, and too high. For each free atom, up to eight within 2 eV were run in every method. A d-block atom was also run from every high-spin filling of its s and d orbitals, and of their hybrids. Under about 100 eV, Hartree–Fock then made a like search of its own for the pair, and gives the lower of its two results. MP2 and CCSD(T) weren't run on that search's states. Since r²SCAN doesn't keep Tc's d⁵s², every method, with MP2 and CCSD(T), was also run under about 15 eV from the free atoms' Hartree–Fock orbitals, with Tc in that state and any spins opposed, and gives its lowest result. The turning point of a head-on collision with that energy in the centre-of-mass frame, by interpolating each method's energies. MP2 and CCSD(T) freeze the inner shells of heavy pairs. Hartree–Fock has no correlation, so it's also tallied apart. Pairs of noble gases missed our check against 26 curves of 14 pairs, which were fitted to the scattering of fast beams between 1954 and 1974, and mostly come from one review (Leonas, Sov. Phys. Usp. 15, 266 (1973)). At the middles of those curves, from 0.4 to 78 eV, r²SCAN's closest approach is off by a mean 5.4% (the mark was 5%, the signed mean is +3.7% and the worst 13%), CCSD(T)'s by 5.4% and the ZBL formula's by 9.7%. In its changes between pairs, of a mean 0.61 Å, r²SCAN is off by 21% (the mark was a third), with the right sign in 219 of the 222 over 0.1 Å. Other pairs are unchecked."}], "members": [{"member": "H", "r²SCAN": -3.2, "LDA": -3.5, "PBE0": -3.2, "ωB97M-V": -3.2, "Hartree–Fock": -2.7, "MP2": -3.4, "CCSD(T)": -3.3}, {"member": "He", "r²SCAN": 1.9, "LDA": 1.3, "PBE0": 1.8, "ωB97M-V": 1.9, "Hartree–Fock": 2.4, "MP2": 1.8, "CCSD(T)": 1.9}, {"member": "Li", "r²SCAN": 1.4, "LDA": 0.9, "PBE0": 1.4, "ωB97M-V": 1.4, "Hartree–Fock": 2.1, "MP2": 1.3, "CCSD(T)": 1.4}, {"member": "Be", "r²SCAN": 1.7, "LDA": 1.1, "PBE0": 1.7, "ωB97M-V": 1.9, "Hartree–Fock": 2.4, "MP2": 1.6, "CCSD(T)": 1.8}, {"member": "B", "r²SCAN": 1.7, "LDA": 1.0, "PBE0": 1.7, "ωB97M-V": 1.9, "Hartree–Fock": 2.6, "MP2": 1.7, "CCSD(T)": 1.9}, {"member": "C", "r²SCAN": 0.9, "LDA": 0.1, "PBE0": 0.8, "ωB97M-V": 1.0, "Hartree–Fock": 1.9, "MP2": 0.9, "CCSD(T)": 1.1}, {"member": "N", "r²SCAN": 0.1, "LDA": -0.6, "PBE0": 0.0, "ωB97M-V": 0.2, "Hartree–Fock": 1.2, "MP2": 0.1, "CCSD(T)": 0.3}, {"member": "O", "r²SCAN": -1.5, "LDA": -2.2, "PBE0": -1.5, "ωB97M-V": -1.4, "Hartree–Fock": -0.5, "MP2": -1.4, "CCSD(T)": -1.3}, {"member": "F", "r²SCAN": -2.3, "LDA": -2.9, "PBE0": -2.3, "ωB97M-V": -2.2, "Hartree–Fock": -1.6, "MP2": -2.3, "CCSD(T)": -2.2}, {"member": "Ne", "r²SCAN": -0.6, "LDA": -1.1, "PBE0": -0.6, "ωB97M-V": -0.5, "Hartree–Fock": -0.2, "MP2": -0.5, "CCSD(T)": -0.5}, {"member": "Na", "r²SCAN": -0.2, "LDA": -0.8, "PBE0": -0.3, "ωB97M-V": -0.2, "Hartree–Fock": 0.4, "MP2": -0.3, "CCSD(T)": -0.2}, {"member": "Mg", "r²SCAN": 0.8, "LDA": 0.3, "PBE0": 0.8, "ωB97M-V": 1.0, "Hartree–Fock": 1.4, "MP2": 0.8, "CCSD(T)": 0.9}, {"member": "Al", "r²SCAN": 1.7, "LDA": 1.1, "PBE0": 1.7, "ωB97M-V": 1.8, "Hartree–Fock": 2.4, "MP2": 1.6, "CCSD(T)": 1.7}, {"member": "Si", "r²SCAN": 2.8, "LDA": 2.1, "PBE0": 2.8, "ωB97M-V": 2.9, "Hartree–Fock": 3.6, "MP2": 2.9, "CCSD(T)": 3.0}, {"member": "P", "r²SCAN": 3.7, "LDA": 3.0, "PBE0": 3.6, "ωB97M-V": 3.8, "Hartree–Fock": 4.6, "MP2": 3.8, "CCSD(T)": 3.9}, {"member": "S", "r²SCAN": 4.1, "LDA": 3.4, "PBE0": 4.0, "ωB97M-V": 4.1, "Hartree–Fock": 5.0, "MP2": 4.1, "CCSD(T)": 4.3}, {"member": "Cl", "r²SCAN": 4.5, "LDA": 3.8, "PBE0": 4.4, "ωB97M-V": 4.6, "Hartree–Fock": 5.4, "MP2": 4.5, "CCSD(T)": 4.7}, {"member": "Ar", "r²SCAN": 6.6, "LDA": 5.8, "PBE0": 6.5, "ωB97M-V": 6.7, "Hartree–Fock": 7.5, "MP2": 6.6, "CCSD(T)": 6.8}, {"member": "K", "r²SCAN": 6.4, "LDA": 5.7, "PBE0": 6.4, "ωB97M-V": 6.7, "Hartree–Fock": 7.7, "MP2": 6.7, "CCSD(T)": 6.8}, {"member": "Ca", "r²SCAN": 5.3, "LDA": 4.7, "PBE0": 5.4, "ωB97M-V": 5.8, "Hartree–Fock": 6.9, "MP2": 5.7, "CCSD(T)": 5.9}, {"member": "Sc", "r²SCAN": 3.6, "LDA": 2.9, "PBE0": 3.7, "ωB97M-V": 4.0, "Hartree–Fock": 5.0, "MP2": 3.8, "CCSD(T)": 4.1}, {"member": "Ti", "r²SCAN": 1.9, "LDA": 1.2, "PBE0": 1.9, "ωB97M-V": 2.2, "Hartree–Fock": 3.2, "MP2": 2.0, "CCSD(T)": 2.3}, {"member": "V", "r²SCAN": 0.5, "LDA": -0.2, "PBE0": 0.5, "ωB97M-V": 0.6, "Hartree–Fock": 1.8, "MP2": 0.4, "CCSD(T)": 0.7}, {"member": "Cr", "r²SCAN": -0.6, "LDA": -1.4, "PBE0": -0.5, "ωB97M-V": -0.5, "Hartree–Fock": 0.8, "MP2": -0.8, "CCSD(T)": -0.4}, {"member": "Mn", "r²SCAN": -2.2, "LDA": -3.0, "PBE0": -2.0, "ωB97M-V": -1.9, "Hartree–Fock": -0.2, "MP2": -1.7, "CCSD(T)": -1.4}, {"member": "Fe", "r²SCAN": -3.9, "LDA": -4.7, "PBE0": -3.8, "ωB97M-V": -3.6, "Hartree–Fock": -2.1, "MP2": -3.6, "CCSD(T)": -3.3}, {"member": "Co", "r²SCAN": -5.4, "LDA": -6.1, "PBE0": -5.3, "ωB97M-V": -5.2, "Hartree–Fock": -3.8, "MP2": -5.8, "CCSD(T)": -5.2}, {"member": "Ni", "r²SCAN": -6.3, "LDA": -6.8, "PBE0": -6.2, "ωB97M-V": -6.1, "Hartree–Fock": -5.1, "MP2": -6.5, "CCSD(T)": -6.1}, {"member": "Cu", "r²SCAN": -6.5, "LDA": -6.8, "PBE0": -6.4, "ωB97M-V": -6.3, "Hartree–Fock": -5.8, "MP2": -6.4, "CCSD(T)": -6.3}, {"member": "Zn", "r²SCAN": -5.2, "LDA": -5.5, "PBE0": -5.1, "ωB97M-V": -5.0, "Hartree–Fock": -4.7, "MP2": -5.2, "CCSD(T)": -5.1}, {"member": "Ga", "r²SCAN": -4.2, "LDA": -4.7, "PBE0": -4.1, "ωB97M-V": -4.0, "Hartree–Fock": -3.6, "MP2": -4.3, "CCSD(T)": -4.1}, {"member": "Ge", "r²SCAN": -2.9, "LDA": -3.4, "PBE0": -2.9, "ωB97M-V": -2.8, "Hartree–Fock": -2.2, "MP2": -3.0, "CCSD(T)": -2.8}, {"member": "As", "r²SCAN": -1.6, "LDA": -2.2, "PBE0": -1.6, "ωB97M-V": -1.5, "Hartree–Fock": -0.8, "MP2": -1.7, "CCSD(T)": -1.5}, {"member": "Se", "r²SCAN": -0.5, "LDA": -1.1, "PBE0": -0.5, "ωB97M-V": -0.4, "Hartree–Fock": 0.3, "MP2": -0.6, "CCSD(T)": -0.4}, {"member": "Br", "r²SCAN": 0.7, "LDA": 0.1, "PBE0": 0.7, "ωB97M-V": 0.8, "Hartree–Fock": 1.5, "MP2": 0.6, "CCSD(T)": 0.8}, {"member": "Kr", "r²SCAN": 3.4, "LDA": 2.7, "PBE0": 3.3, "ωB97M-V": 3.5, "Hartree–Fock": 4.1, "MP2": 3.4, "CCSD(T)": 3.6}, {"member": "Rb", "r²SCAN": 4.2, "LDA": 3.5, "PBE0": 4.1, "ωB97M-V": 4.4, "Hartree–Fock": 5.2, "MP2": 4.3, "CCSD(T)": 4.5}, {"member": "Sr", "r²SCAN": 4.2, "LDA": 3.5, "PBE0": 4.2, "ωB97M-V": 4.5, "Hartree–Fock": 5.4, "MP2": 4.4, "CCSD(T)": 4.7}, {"member": "Y", "r²SCAN": 3.6, "LDA": 2.8, "PBE0": 3.5, "ωB97M-V": 3.8, "Hartree–Fock": 4.7, "MP2": 3.7, "CCSD(T)": 3.9}, {"member": "Zr", "r²SCAN": 2.9, "LDA": 2.0, "PBE0": 2.8, "ωB97M-V": 3.0, "Hartree–Fock": 4.0, "MP2": 2.8, "CCSD(T)": 3.1}, {"member": "Nb", "r²SCAN": 2.2, "LDA": 1.3, "PBE0": 2.1, "ωB97M-V": 2.2, "Hartree–Fock": 3.5, "MP2": 1.8, "CCSD(T)": 2.2}, {"member": "Mo", "r²SCAN": 1.7, "LDA": 0.8, "PBE0": 1.6, "ωB97M-V": 1.7, "Hartree–Fock": 3.0, "MP2": 1.3, "CCSD(T)": 1.7}, {"member": "Tc", "r²SCAN": 0.5, "LDA": -0.3, "PBE0": 0.5, "ωB97M-V": 0.7, "Hartree–Fock": 2.0, "MP2": 0.4, "CCSD(T)": 0.8}, {"member": "Ru", "r²SCAN": -0.5, "LDA": -1.1, "PBE0": -0.4, "ωB97M-V": -0.4, "Hartree–Fock": 0.8, "MP2": -0.6, "CCSD(T)": -0.3}, {"member": "Rh", "r²SCAN": -1.2, "LDA": -1.9, "PBE0": -1.2, "ωB97M-V": -1.1, "Hartree–Fock": -0.1, "MP2": -1.4, "CCSD(T)": -1.1}, {"member": "Pd", "r²SCAN": -1.6, "LDA": -2.0, "PBE0": -1.5, "ωB97M-V": -1.3, "Hartree–Fock": -0.8, "MP2": -1.6, "CCSD(T)": -1.4}, {"member": "Ag", "r²SCAN": -1.5, "LDA": -2.0, "PBE0": -1.4, "ωB97M-V": -1.3, "Hartree–Fock": -0.7, "MP2": -1.6, "CCSD(T)": -1.4}, {"member": "Cd", "r²SCAN": -0.5, "LDA": -1.0, "PBE0": -0.5, "ωB97M-V": -0.4, "Hartree–Fock": 0.1, "MP2": -0.6, "CCSD(T)": -0.4}, {"member": "In", "r²SCAN": 0.0, "LDA": -0.6, "PBE0": 0.0, "ωB97M-V": 0.1, "Hartree–Fock": 0.7, "MP2": -0.1, "CCSD(T)": 0.1}, {"member": "Sn", "r²SCAN": 0.9, "LDA": 0.3, "PBE0": 0.9, "ωB97M-V": 1.0, "Hartree–Fock": 1.6, "MP2": 0.8, "CCSD(T)": 1.0}, {"member": "Sb", "r²SCAN": 1.9, "LDA": 1.3, "PBE0": 1.8, "ωB97M-V": 2.0, "Hartree–Fock": 2.7, "MP2": 1.8, "CCSD(T)": 2.0}, {"member": "Te", "r²SCAN": 2.8, "LDA": 2.2, "PBE0": 2.7, "ωB97M-V": 2.9, "Hartree–Fock": 3.6, "MP2": 2.7, "CCSD(T)": 2.9}, {"member": "Xe", "r²SCAN": 6.2, "LDA": 5.5, "PBE0": 6.1, "ωB97M-V": 6.3, "Hartree–Fock": 7.0, "MP2": 6.0, "CCSD(T)": 6.3}, {"member": "Cs", "r²SCAN": 6.7, "LDA": 5.9, "PBE0": 6.6, "ωB97M-V": 6.8, "Hartree–Fock": 7.8, "MP2": 6.7, "CCSD(T)": 7.0}, {"member": "Ba", "r²SCAN": 6.3, "LDA": 5.7, "PBE0": 6.4, "ωB97M-V": 6.7, "Hartree–Fock": 7.7, "MP2": 6.8, "CCSD(T)": 7.0}, {"member": "Lu", "r²SCAN": -3.4, "LDA": -4.0, "PBE0": -3.3, "ωB97M-V": -3.1, "Hartree–Fock": -2.2, "MP2": -3.1, "CCSD(T)": -2.8}, {"member": "Hf", "r²SCAN": -3.1, "LDA": -3.7, "PBE0": -3.0, "ωB97M-V": -2.8, "Hartree–Fock": -1.8, "MP2": -3.3, "CCSD(T)": -2.9}, {"member": "Ta", "r²SCAN": -3.0, "LDA": -3.8, "PBE0": -3.0, "ωB97M-V": -2.8, "Hartree–Fock": -1.7, "MP2": -3.4, "CCSD(T)": -2.9}, {"member": "W", "r²SCAN": -2.9, "LDA": -3.7, "PBE0": -2.9, "ωB97M-V": -2.8, "Hartree–Fock": -1.5, "MP2": -3.3, "CCSD(T)": -2.9}, {"member": "Re", "r²SCAN": -3.0, "LDA": -3.7, "PBE0": -3.0, "ωB97M-V": -2.8, "Hartree–Fock": -1.6, "MP2": -2.6, "CCSD(T)": -2.5}, {"member": "Os", "r²SCAN": -3.5, "LDA": -4.1, "PBE0": -3.5, "ωB97M-V": -3.3, "Hartree–Fock": -2.3, "MP2": -3.2, "CCSD(T)": -3.0}, {"member": "Ir", "r²SCAN": -3.8, "LDA": -4.4, "PBE0": -3.7, "ωB97M-V": -3.6, "Hartree–Fock": -2.7, "MP2": -3.6, "CCSD(T)": -3.3}, {"member": "Pt", "r²SCAN": -3.8, "LDA": -4.3, "PBE0": -3.8, "ωB97M-V": -3.7, "Hartree–Fock": -3.0, "MP2": -3.6, "CCSD(T)": -3.5}, {"member": "Au", "r²SCAN": -3.5, "LDA": -4.0, "PBE0": -3.5, "ωB97M-V": -3.3, "Hartree–Fock": -2.8, "MP2": -3.3, "CCSD(T)": -3.2}, {"member": "Hg", "r²SCAN": -2.2, "LDA": -2.7, "PBE0": -2.2, "ωB97M-V": -2.1, "Hartree–Fock": -1.7, "MP2": -2.0, "CCSD(T)": -1.9}, {"member": "Tl", "r²SCAN": -1.6, "LDA": -2.1, "PBE0": -1.6, "ωB97M-V": -1.5, "Hartree–Fock": -1.0, "MP2": -1.4, "CCSD(T)": -1.3}, {"member": "Bi", "r²SCAN": 0.4, "LDA": -0.2, "PBE0": 0.3, "ωB97M-V": 0.4, "Hartree–Fock": 1.1, "MP2": 0.3, "CCSD(T)": 0.5}], "agreement": {"margin": 0.5, "all methods but Hartree–Fock": {"on_each_member's_sign": {"agree": 52, "disagree": 0, "too_close_to_tell": 15}, "on_each_pair's_order": {"agree": 1976, "disagree": 0, "too_close_to_tell": 235}}, "all methods": {"on_each_member's_sign": {"agree": 49, "disagree": 4, "too_close_to_tell": 14}, "on_each_pair's_order": {"agree": 1933, "disagree": 7, "too_close_to_tell": 271}}, "LDA against r²SCAN": {"on_each_member's_sign": {"agree": 54, "disagree": 0, "too_close_to_tell": 13}, "on_each_pair's_order": {"agree": 2009, "disagree": 0, "too_close_to_tell": 202}, "mean_difference": -0.636, "mean_absolute_difference_as_percent_of_the_mean_size": 23.1, "mean_absolute_difference_in_changes_between_members_as_percent_of_their_mean_size": 3.8}, "PBE0 against r²SCAN": {"on_each_member's_sign": {"agree": 57, "disagree": 0, "too_close_to_tell": 10}, "on_each_pair's_order": {"agree": 2015, "disagree": 0, "too_close_to_tell": 196}, "mean_difference": -0.00149, "mean_absolute_difference_as_percent_of_the_mean_size": 2.0, "mean_absolute_difference_in_changes_between_members_as_percent_of_their_mean_size": 2.2}, "ωB97M-V against r²SCAN": {"on_each_member's_sign": {"agree": 56, "disagree": 0, "too_close_to_tell": 11}, "on_each_pair's_order": {"agree": 2014, "disagree": 0, "too_close_to_tell": 197}, "mean_difference": 0.152, "mean_absolute_difference_as_percent_of_the_mean_size": 5.5, "mean_absolute_difference_in_changes_between_members_as_percent_of_their_mean_size": 2.9}, "MP2 against r²SCAN": {"on_each_member's_sign": {"agree": 57, "disagree": 0, "too_close_to_tell": 10}, "on_each_pair's_order": {"agree": 1992, "disagree": 0, "too_close_to_tell": 219}, "mean_difference": -0.00149, "mean_absolute_difference_as_percent_of_the_mean_size": 5.7, "mean_absolute_difference_in_changes_between_members_as_percent_of_their_mean_size": 5.9}, "CCSD(T) against r²SCAN": {"on_each_member's_sign": {"agree": 56, "disagree": 0, "too_close_to_tell": 11}, "on_each_pair's_order": {"agree": 1998, "disagree": 0, "too_close_to_tell": 213}, "mean_difference": 0.219, "mean_absolute_difference_as_percent_of_the_mean_size": 8.1, "mean_absolute_difference_in_changes_between_members_as_percent_of_their_mean_size": 5.1}, "Hartree–Fock against r²SCAN": {"on_each_member's_sign": {"agree": 53, "disagree": 1, "too_close_to_tell": 13}, "on_each_pair's_order": {"agree": 1961, "disagree": 4, "too_close_to_tell": 246}, "mean_difference": 0.984, "mean_absolute_difference_as_percent_of_the_mean_size": 35.7, "mean_absolute_difference_in_changes_between_members_as_percent_of_their_mean_size": 10.2}}}, {"quantity": "the closest approach at 1000 eV, in Å", "methods_and_checks": [{"for": ["H", "He", "Li", "Be", "B", "C", "N", "O", "F", "Ne", "Na", "Mg", "Al", "Si", "P", "S", "Cl", "Ar", "K", "Ca", "Sc", "Ti", "V", "Cr", "Mn", "Fe", "Co", "Ni", "Cu", "Zn", "Ga", "Ge", "As", "Se", "Br", "Kr", "Rb", "Sr", "Y", "Zr", "Nb", "Mo", "Ru", "Rh", "Pd", "Ag", "Cd", "In", "Sn", "Sb", "Te", "Xe", "Cs", "Ba", "Lu", "Hf", "Ta", "W", "Re", "Os", "Ir", "Pt", "Au", "Hg", "Tl", "Bi"], "about": "All-electron calculations in PySCF, spin-unrestricted, with scalar relativity (spin-free X2C), Gaussian nuclei, density fitting and no spin–orbit coupling. The basis is Dyall's uncontracted all-electron triple-zeta one, to which we added even-tempered diffuse functions, and d and f functions in its gaps. It has no counterpoise correction. Of the functionals, r²SCAN is the main one, and only ωB97M-V has a term for dispersion. At each distance r²SCAN searched the spins and the numbers of filled σ, π, δ and φ orbitals, in the like double-zeta basis, with real orbitals and the symmetry C2v. It moved one electron at a time, tried the neighbouring distances' configurations and orbitals, and tried opposite spins on the two atoms. The other methods ranked up to twelve of its configurations within 2 eV of its lowest, in that basis. Its own lowest few and each of theirs were then run in the triple-zeta basis, where each method gives its lowest. They all start from r²SCAN's orbitals, so they can miss a state that it puts higher or lacks, as where Hartree–Fock would part the two spins further, or slide into another of the same symmetry. No solution's stability was tested, so one may be a saddle point, and too high. For each free atom, up to eight within 2 eV were run in every method. A d-block atom was also run from every high-spin filling of its s and d orbitals, and of their hybrids. Under about 100 eV, Hartree–Fock then made a like search of its own for the pair, and gives the lower of its two results. MP2 and CCSD(T) weren't run on that search's states. The turning point of a head-on collision with that energy in the centre-of-mass frame, by interpolating each method's energies. MP2 and CCSD(T) freeze the inner shells of heavy pairs. Hartree–Fock has no correlation, so it's also tallied apart. Pairs of noble gases missed our check against 26 curves of 14 pairs, which were fitted to the scattering of fast beams between 1954 and 1974, and mostly come from one review (Leonas, Sov. Phys. Usp. 15, 266 (1973)). At the middles of those curves, from 0.4 to 78 eV, r²SCAN's closest approach is off by a mean 5.4% (the mark was 5%, the signed mean is +3.7% and the worst 13%), CCSD(T)'s by 5.4% and the ZBL formula's by 9.7%. In its changes between pairs, of a mean 0.61 Å, r²SCAN is off by 21% (the mark was a third), with the right sign in 219 of the 222 over 0.1 Å. Other pairs are unchecked."}, {"for": ["Tc"], "about": "All-electron calculations in PySCF, spin-unrestricted, with scalar relativity (spin-free X2C), Gaussian nuclei, density fitting and no spin–orbit coupling. The basis is Dyall's uncontracted all-electron triple-zeta one, to which we added even-tempered diffuse functions, and d and f functions in its gaps. It has no counterpoise correction. Of the functionals, r²SCAN is the main one, and only ωB97M-V has a term for dispersion. At each distance r²SCAN searched the spins and the numbers of filled σ, π, δ and φ orbitals, in the like double-zeta basis, with real orbitals and the symmetry C2v. It moved one electron at a time, tried the neighbouring distances' configurations and orbitals, and tried opposite spins on the two atoms. The other methods ranked up to twelve of its configurations within 2 eV of its lowest, in that basis. Its own lowest few and each of theirs were then run in the triple-zeta basis, where each method gives its lowest. They all start from r²SCAN's orbitals, so they can miss a state that it puts higher or lacks, as where Hartree–Fock would part the two spins further, or slide into another of the same symmetry. No solution's stability was tested, so one may be a saddle point, and too high. For each free atom, up to eight within 2 eV were run in every method. A d-block atom was also run from every high-spin filling of its s and d orbitals, and of their hybrids. Under about 100 eV, Hartree–Fock then made a like search of its own for the pair, and gives the lower of its two results. MP2 and CCSD(T) weren't run on that search's states. Since r²SCAN doesn't keep Tc's d⁵s², every method, with MP2 and CCSD(T), was also run under about 15 eV from the free atoms' Hartree–Fock orbitals, with Tc in that state and any spins opposed, and gives its lowest result. The turning point of a head-on collision with that energy in the centre-of-mass frame, by interpolating each method's energies. MP2 and CCSD(T) freeze the inner shells of heavy pairs. Hartree–Fock has no correlation, so it's also tallied apart. Pairs of noble gases missed our check against 26 curves of 14 pairs, which were fitted to the scattering of fast beams between 1954 and 1974, and mostly come from one review (Leonas, Sov. Phys. Usp. 15, 266 (1973)). At the middles of those curves, from 0.4 to 78 eV, r²SCAN's closest approach is off by a mean 5.4% (the mark was 5%, the signed mean is +3.7% and the worst 13%), CCSD(T)'s by 5.4% and the ZBL formula's by 9.7%. In its changes between pairs, of a mean 0.61 Å, r²SCAN is off by 21% (the mark was a third), with the right sign in 219 of the 222 over 0.1 Å. Other pairs are unchecked."}], "members": [{"member": "H", "r²SCAN": 0.208, "LDA": 0.208, "PBE0": 0.208, "ωB97M-V": 0.208, "Hartree–Fock": 0.209, "MP2": 0.208, "CCSD(T)": 0.208}, {"member": "He", "r²SCAN": 0.29, "LDA": 0.29, "PBE0": 0.29, "ωB97M-V": 0.29, "Hartree–Fock": 0.29, "MP2": 0.29, "CCSD(T)": 0.29}, {"member": "Li", "r²SCAN": 0.34, "LDA": 0.339, "PBE0": 0.34, "ωB97M-V": 0.34, "Hartree–Fock": 0.34, "MP2": 0.34, "CCSD(T)": 0.34}, {"member": "Be", "r²SCAN": 0.378, "LDA": 0.378, "PBE0": 0.378, "ωB97M-V": 0.378, "Hartree–Fock": 0.379, "MP2": 0.378, "CCSD(T)": 0.378}, {"member": "B", "r²SCAN": 0.411, "LDA": 0.41, "PBE0": 0.411, "ωB97M-V": 0.411, "Hartree–Fock": 0.412, "MP2": 0.411, "CCSD(T)": 0.411}, {"member": "C", "r²SCAN": 0.437, "LDA": 0.436, "PBE0": 0.437, "ωB97M-V": 0.437, "Hartree–Fock": 0.438, "MP2": 0.437, "CCSD(T)": 0.437}, {"member": "N", "r²SCAN": 0.458, "LDA": 0.457, "PBE0": 0.458, "ωB97M-V": 0.458, "Hartree–Fock": 0.46, "MP2": 0.459, "CCSD(T)": 0.459}, {"member": "O", "r²SCAN": 0.474, "LDA": 0.473, "PBE0": 0.474, "ωB97M-V": 0.474, "Hartree–Fock": 0.476, "MP2": 0.475, "CCSD(T)": 0.475}, {"member": "F", "r²SCAN": 0.489, "LDA": 0.488, "PBE0": 0.489, "ωB97M-V": 0.489, "Hartree–Fock": 0.49, "MP2": 0.489, "CCSD(T)": 0.489}, {"member": "Ne", "r²SCAN": 0.505, "LDA": 0.504, "PBE0": 0.505, "ωB97M-V": 0.505, "Hartree–Fock": 0.506, "MP2": 0.505, "CCSD(T)": 0.506}, {"member": "Na", "r²SCAN": 0.52, "LDA": 0.519, "PBE0": 0.52, "ωB97M-V": 0.521, "Hartree–Fock": 0.521, "MP2": 0.521, "CCSD(T)": 0.521}, {"member": "Mg", "r²SCAN": 0.535, "LDA": 0.534, "PBE0": 0.535, "ωB97M-V": 0.535, "Hartree–Fock": 0.537, "MP2": 0.536, "CCSD(T)": 0.536}, {"member": "Al", "r²SCAN": 0.549, "LDA": 0.547, "PBE0": 0.549, "ωB97M-V": 0.549, "Hartree–Fock": 0.551, "MP2": 0.549, "CCSD(T)": 0.549}, {"member": "Si", "r²SCAN": 0.562, "LDA": 0.56, "PBE0": 0.561, "ωB97M-V": 0.562, "Hartree–Fock": 0.563, "MP2": 0.563, "CCSD(T)": 0.563}, {"member": "P", "r²SCAN": 0.573, "LDA": 0.571, "PBE0": 0.573, "ωB97M-V": 0.573, "Hartree–Fock": 0.575, "MP2": 0.574, "CCSD(T)": 0.575}, {"member": "S", "r²SCAN": 0.583, "LDA": 0.581, "PBE0": 0.583, "ωB97M-V": 0.583, "Hartree–Fock": 0.585, "MP2": 0.584, "CCSD(T)": 0.584}, {"member": "Cl", "r²SCAN": 0.592, "LDA": 0.59, "PBE0": 0.592, "ωB97M-V": 0.592, "Hartree–Fock": 0.594, "MP2": 0.593, "CCSD(T)": 0.593}, {"member": "Ar", "r²SCAN": 0.6, "LDA": 0.598, "PBE0": 0.6, "ωB97M-V": 0.6, "Hartree–Fock": 0.602, "MP2": 0.601, "CCSD(T)": 0.601}, {"member": "K", "r²SCAN": 0.605, "LDA": 0.603, "PBE0": 0.605, "ωB97M-V": 0.605, "Hartree–Fock": 0.607, "MP2": 0.606, "CCSD(T)": 0.606}, {"member": "Ca", "r²SCAN": 0.608, "LDA": 0.607, "PBE0": 0.608, "ωB97M-V": 0.609, "Hartree–Fock": 0.61, "MP2": 0.609, "CCSD(T)": 0.609}, {"member": "Sc", "r²SCAN": 0.61, "LDA": 0.609, "PBE0": 0.61, "ωB97M-V": 0.611, "Hartree–Fock": 0.612, "MP2": 0.611, "CCSD(T)": 0.611}, {"member": "Ti", "r²SCAN": 0.613, "LDA": 0.611, "PBE0": 0.613, "ωB97M-V": 0.613, "Hartree–Fock": 0.615, "MP2": 0.613, "CCSD(T)": 0.614}, {"member": "V", "r²SCAN": 0.615, "LDA": 0.613, "PBE0": 0.615, "ωB97M-V": 0.615, "Hartree–Fock": 0.617, "MP2": 0.615, "CCSD(T)": 0.616}, {"member": "Cr", "r²SCAN": 0.617, "LDA": 0.615, "PBE0": 0.616, "ωB97M-V": 0.617, "Hartree–Fock": 0.618, "MP2": 0.617, "CCSD(T)": 0.617}, {"member": "Mn", "r²SCAN": 0.619, "LDA": 0.617, "PBE0": 0.619, "ωB97M-V": 0.619, "Hartree–Fock": 0.621, "MP2": 0.62, "CCSD(T)": 0.62}, {"member": "Fe", "r²SCAN": 0.621, "LDA": 0.619, "PBE0": 0.621, "ωB97M-V": 0.621, "Hartree–Fock": 0.622, "MP2": 0.622, "CCSD(T)": 0.622}, {"member": "Co", "r²SCAN": 0.624, "LDA": 0.622, "PBE0": 0.623, "ωB97M-V": 0.624, "Hartree–Fock": 0.625}, {"member": "Ni", "r²SCAN": 0.629, "LDA": 0.628, "PBE0": 0.629, "ωB97M-V": 0.629, "Hartree–Fock": 0.63}, {"member": "Cu", "r²SCAN": 0.636, "LDA": 0.635, "PBE0": 0.636, "ωB97M-V": 0.636, "Hartree–Fock": 0.637, "MP2": 0.636, "CCSD(T)": 0.636}, {"member": "Zn", "r²SCAN": 0.644, "LDA": 0.643, "PBE0": 0.644, "ωB97M-V": 0.645, "Hartree–Fock": 0.646}, {"member": "Ga", "r²SCAN": 0.652, "LDA": 0.651, "PBE0": 0.652, "ωB97M-V": 0.653, "Hartree–Fock": 0.654}, {"member": "Ge", "r²SCAN": 0.66, "LDA": 0.659, "PBE0": 0.66, "ωB97M-V": 0.661, "Hartree–Fock": 0.662}, {"member": "As", "r²SCAN": 0.669, "LDA": 0.667, "PBE0": 0.669, "ωB97M-V": 0.669, "Hartree–Fock": 0.671}, {"member": "Se", "r²SCAN": 0.677, "LDA": 0.675, "PBE0": 0.677, "ωB97M-V": 0.677, "Hartree–Fock": 0.679}, {"member": "Br", "r²SCAN": 0.685, "LDA": 0.683, "PBE0": 0.685, "ωB97M-V": 0.685, "Hartree–Fock": 0.687}, {"member": "Kr", "r²SCAN": 0.693, "LDA": 0.691, "PBE0": 0.693, "ωB97M-V": 0.693, "Hartree–Fock": 0.695, "MP2": 0.694, "CCSD(T)": 0.694}, {"member": "Rb", "r²SCAN": 0.698, "LDA": 0.697, "PBE0": 0.698, "ωB97M-V": 0.699, "Hartree–Fock": 0.7, "MP2": 0.699, "CCSD(T)": 0.699}, {"member": "Sr", "r²SCAN": 0.702, "LDA": 0.7, "PBE0": 0.702, "ωB97M-V": 0.702, "Hartree–Fock": 0.704, "MP2": 0.703, "CCSD(T)": 0.703}, {"member": "Y", "r²SCAN": 0.704, "LDA": 0.702, "PBE0": 0.704, "ωB97M-V": 0.704, "Hartree–Fock": 0.707, "MP2": 0.705, "CCSD(T)": 0.705}, {"member": "Zr", "r²SCAN": 0.706, "LDA": 0.704, "PBE0": 0.706, "ωB97M-V": 0.706, "Hartree–Fock": 0.708, "MP2": 0.706, "CCSD(T)": 0.707}, {"member": "Nb", "r²SCAN": 0.708, "LDA": 0.706, "PBE0": 0.707, "ωB97M-V": 0.708, "Hartree–Fock": 0.71, "MP2": 0.708, "CCSD(T)": 0.708}, {"member": "Mo", "r²SCAN": 0.71, "LDA": 0.708, "PBE0": 0.71, "ωB97M-V": 0.71, "Hartree–Fock": 0.712, "MP2": 0.71, "CCSD(T)": 0.711}, {"member": "Tc", "r²SCAN": 0.712, "LDA": 0.71, "PBE0": 0.712, "ωB97M-V": 0.712, "Hartree–Fock": 0.715, "MP2": 0.713, "CCSD(T)": 0.713}, {"member": "Ru", "r²SCAN": 0.715, "LDA": 0.713, "PBE0": 0.715, "ωB97M-V": 0.715, "Hartree–Fock": 0.717, "MP2": 0.715, "CCSD(T)": 0.715}, {"member": "Rh", "r²SCAN": 0.717, "LDA": 0.716, "PBE0": 0.717, "ωB97M-V": 0.718, "Hartree–Fock": 0.72}, {"member": "Pd", "r²SCAN": 0.721, "LDA": 0.719, "PBE0": 0.721, "ωB97M-V": 0.722, "Hartree–Fock": 0.724}, {"member": "Ag", "r²SCAN": 0.726, "LDA": 0.724, "PBE0": 0.726, "ωB97M-V": 0.726, "Hartree–Fock": 0.728}, {"member": "Cd", "r²SCAN": 0.731, "LDA": 0.729, "PBE0": 0.731, "ωB97M-V": 0.731, "Hartree–Fock": 0.733}, {"member": "In", "r²SCAN": 0.735, "LDA": 0.733, "PBE0": 0.735, "ωB97M-V": 0.736, "Hartree–Fock": 0.738}, {"member": "Sn", "r²SCAN": 0.739, "LDA": 0.737, "PBE0": 0.739, "ωB97M-V": 0.74, "Hartree–Fock": 0.743}, {"member": "Sb", "r²SCAN": 0.743, "LDA": 0.741, "PBE0": 0.743, "ωB97M-V": 0.744, "Hartree–Fock": 0.748}, {"member": "Te", "r²SCAN": 0.747, "LDA": 0.744, "PBE0": 0.747, "ωB97M-V": 0.748, "Hartree–Fock": 0.751}, {"member": "Xe", "r²SCAN": 0.753, "LDA": 0.75, "PBE0": 0.753, "ωB97M-V": 0.754, "Hartree–Fock": 0.758}, {"member": "Cs", "r²SCAN": 0.753, "LDA": 0.751, "PBE0": 0.753, "ωB97M-V": 0.754, "Hartree–Fock": 0.758}, {"member": "Ba", "r²SCAN": 0.752, "LDA": 0.749, "PBE0": 0.752, "ωB97M-V": 0.753, "Hartree–Fock": 0.757, "MP2": 0.754, "CCSD(T)": 0.755}, {"member": "Lu", "r²SCAN": 0.739, "LDA": 0.738, "PBE0": 0.74, "ωB97M-V": 0.74, "Hartree–Fock": 0.741}, {"member": "Hf", "r²SCAN": 0.743, "LDA": 0.742, "PBE0": 0.743, "ωB97M-V": 0.744, "Hartree–Fock": 0.745, "MP2": 0.743, "CCSD(T)": 0.744}, {"member": "Ta", "r²SCAN": 0.747, "LDA": 0.745, "PBE0": 0.747, "ωB97M-V": 0.747, "Hartree–Fock": 0.749, "MP2": 0.746, "CCSD(T)": 0.747}, {"member": "W", "r²SCAN": 0.752, "LDA": 0.75, "PBE0": 0.751, "ωB97M-V": 0.752, "Hartree–Fock": 0.754, "MP2": 0.751, "CCSD(T)": 0.752}, {"member": "Re", "r²SCAN": 0.756, "LDA": 0.754, "PBE0": 0.756, "ωB97M-V": 0.756, "Hartree–Fock": 0.758, "MP2": 0.757, "CCSD(T)": 0.757}, {"member": "Os", "r²SCAN": 0.76, "LDA": 0.758, "PBE0": 0.76, "ωB97M-V": 0.76, "Hartree–Fock": 0.762, "MP2": 0.761, "CCSD(T)": 0.761}, {"member": "Ir", "r²SCAN": 0.764, "LDA": 0.762, "PBE0": 0.764, "ωB97M-V": 0.764, "Hartree–Fock": 0.766, "MP2": 0.765, "CCSD(T)": 0.765}, {"member": "Pt", "r²SCAN": 0.769, "LDA": 0.767, "PBE0": 0.769, "ωB97M-V": 0.769, "Hartree–Fock": 0.771, "MP2": 0.77, "CCSD(T)": 0.77}, {"member": "Au", "r²SCAN": 0.774, "LDA": 0.772, "PBE0": 0.774, "ωB97M-V": 0.775, "Hartree–Fock": 0.777, "MP2": 0.776, "CCSD(T)": 0.776}, {"member": "Hg", "r²SCAN": 0.78, "LDA": 0.778, "PBE0": 0.78, "ωB97M-V": 0.78, "Hartree–Fock": 0.783, "MP2": 0.782, "CCSD(T)": 0.782}, {"member": "Tl", "r²SCAN": 0.785, "LDA": 0.783, "PBE0": 0.785, "ωB97M-V": 0.785, "Hartree–Fock": 0.788, "MP2": 0.787, "CCSD(T)": 0.787}, {"member": "Bi", "r²SCAN": 0.794, "LDA": 0.792, "PBE0": 0.794, "ωB97M-V": 0.795, "Hartree–Fock": 0.798}], "agreement": {"margin": 0.005, "all methods but Hartree–Fock": {"on_each_member's_sign": {"agree": 67, "disagree": 0}, "on_each_pair's_order": {"agree": 2138, "disagree": 0, "too_close_to_tell": 73}}, "all methods": {"on_each_member's_sign": {"agree": 67, "disagree": 0}, "on_each_pair's_order": {"agree": 2134, "disagree": 0, "too_close_to_tell": 77}}, "LDA against r²SCAN": {"on_each_member's_sign": {"agree": 67, "disagree": 0}, "on_each_pair's_order": {"agree": 2141, "disagree": 0, "too_close_to_tell": 70}, "mean_difference": -0.00166, "mean_absolute_difference_as_percent_of_the_mean_size": 0.3, "mean_absolute_difference_in_changes_between_members_as_percent_of_their_mean_size": 0.5}, "PBE0 against r²SCAN": {"on_each_member's_sign": {"agree": 67, "disagree": 0}, "on_each_pair's_order": {"agree": 2142, "disagree": 0, "too_close_to_tell": 69}, "mean_difference": -5.97e-05, "mean_absolute_difference_as_percent_of_the_mean_size": 0.0, "mean_absolute_difference_in_changes_between_members_as_percent_of_their_mean_size": 0.1}, "ωB97M-V against r²SCAN": {"on_each_member's_sign": {"agree": 67, "disagree": 0}, "on_each_pair's_order": {"agree": 2141, "disagree": 0, "too_close_to_tell": 70}, "mean_difference": 0.000299, "mean_absolute_difference_as_percent_of_the_mean_size": 0.0, "mean_absolute_difference_in_changes_between_members_as_percent_of_their_mean_size": 0.3}, "MP2 against r²SCAN": {"on_each_member's_sign": {"agree": 47, "disagree": 0}, "on_each_pair's_order": {"agree": 1041, "disagree": 0, "too_close_to_tell": 40}, "mean_difference": 0.000617, "mean_absolute_difference_as_percent_of_the_mean_size": 0.1, "mean_absolute_difference_in_changes_between_members_as_percent_of_their_mean_size": 0.5}, "CCSD(T) against r²SCAN": {"on_each_member's_sign": {"agree": 47, "disagree": 0}, "on_each_pair's_order": {"agree": 1042, "disagree": 0, "too_close_to_tell": 39}, "mean_difference": 0.00083, "mean_absolute_difference_as_percent_of_the_mean_size": 0.1, "mean_absolute_difference_in_changes_between_members_as_percent_of_their_mean_size": 0.4}, "Hartree–Fock against r²SCAN": {"on_each_member's_sign": {"agree": 67, "disagree": 0}, "on_each_pair's_order": {"agree": 2138, "disagree": 0, "too_close_to_tell": 73}, "mean_difference": 0.00213, "mean_absolute_difference_as_percent_of_the_mean_size": 0.3, "mean_absolute_difference_in_changes_between_members_as_percent_of_their_mean_size": 0.8}}}]}